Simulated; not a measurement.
{"formula": "Ag2HgSiTe2Se2", "space_group": "Fmm2", "property": "surface energy and band edges", "of": {"face": "(1 0 1)", "terminations": ["Se, with Si at 2.29 Å beneath it as cut", "2 Te, with Se at 0.13 Å beneath it as cut"]}, "method": {"name": "r²SCAN+rVV10 on a slab, with HSE06 for the band edges that are marked so", "program": "dft", "known_error": "We haven't tested such a face's values against measurement."}, "notes": ["The cut breaks 3.1 Ag–Se (2.61 Å), 3.1 Ag–Te (2.76 Å) and 3.1 Hg–Se (2.85 Å) bonds per nm², for the two new faces together.", "The slab's two sides differ, so its energy and stress are their means, and any pair of numbers is in the order of the terminations.", "The slab is bare and stoichiometric. A learned potential (PET-OMat) chose its cut and starting positions, from which r²SCAN+rVV10 relaxed it, with its middle held. A reconstruction may have been missed.", "The values leave out spin–orbit coupling.", "The remaining notes are on the crystal's structure and ground state.", "r²SCAN+rVV10 puts Cu's and Ag's filled d levels too high, so such a compound's gap is typically 0.6 to 1.1 eV too narrow, and can close."], "caution": "Some of these results are doubtful; see the notes after them.", "values": {"mean_surface_energy_J_per_m2": 0.39, "ionisation_energy_eV": null, "electron_affinity_eV": null, "mean_tensile_surface_stress_averaged_over_directions_N_per_m": 0.0, "outer_atoms_move_out_from_slab_middle_A": [{"Se": 0.04}, {"Te": 0.29}]}, "structure": {"cell": {"a": 8.542, "b": 8.739, "c": 12.099}, "sites": [["Ag", "8b", 0.25, 0.25, 0], ["Hg", "4a", 0, 0, 0.2464], ["Si", "4a", 0, 0, 0.7229], ["Te", "8c", 0, 0.2215, 0.8571], ["Se", "8d", 0.2218, 0, 0.617]], "relaxed_in": "r²SCAN+rVV10", "starting_structure": "a calculated one from the Open Quantum Materials Database", "slab": {"atoms": 40, "thickness_A": 17.4, "surface_cell": {"a": 7.41, "b": 8.74, "gamma": 90.0}}}, "ground_state": {"method": "r²SCAN+rVV10", "program": "dft", "energy_above_hull_meV_per_atom": 77, "magnetic_order": "none"}, "notes_on_the_results": {"notes": ["Once relaxed, the slab seems to have an electric field inside, which tilts its levels from one face to the other. So its levels are unreliable, and aren't given as values.", "Relaxing moves Ag atoms by up to 1.1 Å, so the values are of a face that has rearranged, and may no longer end as it was cut."]}, "run_times": {"this_property": ["The learned potential PET-OMat, first guess at the structure, which DFT may not use (8 atoms): 10 s on 4 vCPUs (AMD EPYC).", "The learned potential PET-OMat, screening and relaxations of candidate slabs, 4 runs (at most 128 atoms): from 74 s (1 face) to 5.7 min (13 faces) on 16 vCPUs, summing to 10 min.", "r²SCAN+rVV10 single point, 25 runs: from 22 s (16 atoms, 90 k-points) to 6.5 min (96 atoms, 25 k-points, cell with vacuum) on 16 vCPUs (AMD EPYC), summing to 45 min.", "r²SCAN+rVV10 single point, 5 runs: from 30 s (8 atoms, 150 k-points) to 72 s (16 atoms, 80 k-points) on 4 vCPUs (AMD EPYC), summing to 3.8 min.", "r²SCAN+rVV10 relaxation in a fixed cell, 5 runs (cell with vacuum): from 39 s (24 atoms, 9 k-points, 7 steps) to 2.2 min (48 atoms, 8 k-points, 7 steps) on 16 vCPUs (AMD EPYC), summing to 6.7 min.", "r²SCAN+rVV10 single point with band energies, 2 runs (cell with vacuum): 82 s (40 atoms, 16 k-points, bands at 16 k-points) and 2.5 min (48 atoms, 15 k-points, bands at 17 k-points) on 16 vCPUs (AMD EPYC).", "r²SCAN+rVV10 single point with band energies (8 atoms, 75 k-points, bands at 1 k-point): 14 s on 4 vCPUs (AMD EPYC).", "HSE06 single point with band energies, 2 runs (8 atoms, 75 k-points): 40 s (bands at 4 k-points) and 41 s (bands at 3 k-points) on 16 vCPUs (AMD EPYC).", "HSE06 single point (8 atoms, 75 k-points): 89 s on 16 vCPUs (AMD EPYC).", "HSE06 single point (24 atoms, 6 k-points, cell with vacuum): 91 s on 16 vCPUs (AMD EPYC).", "Together these used 19 vCPU-hours.", "These runs were for 6 cuts of its faces together."]}}